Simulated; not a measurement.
{"formula": "CoBO3", "space_group": "R-3c", "property": "infrared spectrum", "method": {"name": "r²SCAN+U (U = 2.3 eV on Co), from the harmonic vibrations at Γ and the Born charges", "program": "dft", "known_error": "In our tests of r²SCAN on 200 measured infrared and Raman lines of 41 crystals, half of the frequencies were within 1.6% and nine in ten within 7%, soft ones worst, but no intensity was compared with a measurement."}, "notes": ["By symmetry, the optical modes are A1g + 4Eg, seen in Raman spectra alone; 3A2u + 5Eu, seen in infrared spectra alone; and 2A1u + 3A2g, seen in neither.", "Only a few kinds of bond are examined in naming a mode's motion, so it may also stretch others.", "The lines are at their harmonic, transverse frequencies. Stability away from Γ wasn't calculated. Intensities are areas, averaged over directions and for a mole of the formula as it's written. A relative one has the largest as 100, and is null where symmetry forbids the line. Brackets give the direction of the field that is absorbed. Only the main shares of the kinetic energy are given.", "The remaining notes are on the crystal's structure and ground state.", "In a compound of low-spin Fe, Co or Ni without moments, the gap in r²SCAN+U can be too wide as well as too narrow."], "structure": {"cell": {"a": 4.456, "c": 13.67}, "sites": [["Co", "6b", 0, 0, 0], ["B", "6a", 0, 0, 0.25], ["O", "18e", 0.3081, 0, 0.25]], "relaxed_in": "r²SCAN+U (U = 2.3 eV on Co)", "starting_structure": "a calculated one from the Open Quantum Materials Database"}, "values": {"infrared_active_lines": 8, "strongest_line_cm-1": 1251, "its_intensity_km_per_mol": 2476, "total_intensity_km_per_mol": 3665, "highest_polar_longitudinal_frequency_cm-1": 1358, "lines": [{"frequency_cm-1": 299, "symmetry": "Eu (⊥ c)", "relative_intensity": 0, "raman_active": false, "kinetic_energy": "O 96%", "motion": "turns BO₃ groups"}, {"frequency_cm-1": 343, "symmetry": "Eg", "relative_intensity": null, "raman_active": true, "kinetic_energy": "O 86%", "motion": "shifts BO₃ groups"}, {"frequency_cm-1": 352, "symmetry": "A2u (∥ c)", "relative_intensity": 5, "raman_active": false, "kinetic_energy": "O 68%, Co 31%"}, {"frequency_cm-1": 361, "symmetry": "Eu (⊥ c)", "relative_intensity": 0, "raman_active": false, "kinetic_energy": "Co 99%"}, {"frequency_cm-1": 383, "symmetry": "A1u", "relative_intensity": null, "raman_active": false, "kinetic_energy": "Co 100%"}, {"frequency_cm-1": 435, "symmetry": "A2g", "relative_intensity": null, "raman_active": false, "kinetic_energy": "O 74%, B 26%", "motion": "shifts BO₃ groups"}, {"frequency_cm-1": 493, "symmetry": "A2u (∥ c)", "relative_intensity": 2, "raman_active": false, "kinetic_energy": "O 45%, B 38%, Co 17%", "motion": "stretches Co–O"}, {"frequency_cm-1": 496, "symmetry": "Eg", "relative_intensity": null, "raman_active": true, "kinetic_energy": "O 91%", "motion": "turns BO₃ groups"}, {"frequency_cm-1": 529, "symmetry": "A2g", "relative_intensity": null, "raman_active": false, "kinetic_energy": "O 69%, B 31%", "motion": "turns BO₃ groups"}, {"frequency_cm-1": 547, "symmetry": "Eu (⊥ c)", "relative_intensity": 11, "raman_active": false, "kinetic_energy": "Co 45%, O 40%", "motion": "stretches Co–O"}, {"frequency_cm-1": 704, "symmetry": "Eg", "relative_intensity": null, "raman_active": true, "kinetic_energy": "O 95%", "motion": "bends BO₃ groups"}, {"frequency_cm-1": 706, "symmetry": "A2u (∥ c)", "relative_intensity": 19, "raman_active": false, "kinetic_energy": "B 51%, O 47%", "motion": "bends BO₃ groups"}, {"frequency_cm-1": 716, "symmetry": "Eu (⊥ c)", "relative_intensity": 11, "raman_active": false, "kinetic_energy": "O 92%", "motion": "bends BO₃ groups"}, {"frequency_cm-1": 736, "symmetry": "A2g", "relative_intensity": null, "raman_active": false, "kinetic_energy": "O 57%, B 43%", "motion": "bends BO₃ groups"}, {"frequency_cm-1": 935, "symmetry": "A1g", "relative_intensity": null, "raman_active": true, "kinetic_energy": "O 100%", "motion": "stretches B–O symmetrically"}, {"frequency_cm-1": 979, "symmetry": "A1u", "relative_intensity": null, "raman_active": false, "kinetic_energy": "O 100%", "motion": "stretches B–O symmetrically"}, {"frequency_cm-1": 1251, "symmetry": "Eu (⊥ c)", "relative_intensity": 100, "raman_active": false, "kinetic_energy": "B 70%, O 30%", "motion": "stretches B–O antisymmetrically"}, {"frequency_cm-1": 1290, "symmetry": "Eg", "relative_intensity": null, "raman_active": true, "kinetic_energy": "B 72%, O 28%", "motion": "stretches B–O antisymmetrically"}]}, "ground_state": {"method": "r²SCAN+U", "program": "dft", "energy_above_hull_meV_per_atom": 49, "magnetic_order": "none"}, "notes_on_the_results": {"notes": ["The Born charges, as means over directions and each element's atoms, are 2.58 for Co, 2.32 for B and −1.63 for O. A line's dipole needn't follow from the mean Born charges, since their principal values run from 1.03 to 2.96 for B and from −2.10 to −0.80 for O."]}, "run_times": {"this_property": ["r²SCAN+U DFPT Γ-point phonons, permittivity and Born charges with their ground state (10 atoms, 200 k-points, further k-points of its own for the field's response): 20 s on 16 vCPUs (AMD EPYC)."]}}